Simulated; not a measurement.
{"formula": "Ti5IrPd4", "space_group": "P4/mmm", "property": "electric field gradients and quadrupole couplings", "method": {"name": "r²SCAN", "program": "our DFT code", "known_error": "These runs use our DFT code's usual PAW data, as the ground state did."}, "notes": ["The gradients are for atoms at rest. Vzz is the tensor's principal value of largest size. A coupling is the size of eQVzz/h, for the isotope's tabulated quadrupole moment Q (Stone, IAEA, INDC(NDS)-0833, 2021). A site's number counts its element's sites in the structure's order.", "Spin–orbit coupling is left out, which can move the gradients at and beside Ir. In our tests it moved some heavy elements' by next to nothing, and Bi's in Bi₂Se₃ by over half.", "The gradients are those of the magnetic state, whose order, uneven filling of the orbitals or slight distortion can give a site a gradient or an asymmetry that the structure's symmetry forbids. Where it makes a site's atoms differ, the largest is given. An NQR line leaves out the hyperfine field of that order, which would split it.", "The remaining notes are on the crystal's structure and ground state.", "r²SCAN can give a metal moments that are too large, or that the real one lacks, and can choose the wrong order."], "caution": "The crystal's structure or ground state is in some doubt; see the notes after the results.", "structure": {"cell": {"a": 2.853, "c": 18.879}, "sites": [["Ti", "1a", 0, 0, 0], ["Ti", "2g", 0, 0, 0.2021], ["Ti", "2g", 0, 0, 0.4063], ["Ir", "1d", 0.5, 0.5, 0.5], ["Pd", "2h", 0.5, 0.5, 0.1015], ["Pd", "2h", 0.5, 0.5, 0.3035]], "relaxed_in": "r²SCAN", "starting_structure": "a calculated one from the Alexandria database"}, "values": {"sites": {"Ti1": {"Vzz_1e21_V_per_m2": 0.37, "asymmetry": 0.0, "isotope": "49Ti", "quadrupole_coupling_size_MHz": 2.18, "highest_NQR_line_MHz": 0.468}, "Ti2": {"Vzz_1e21_V_per_m2": 0.61, "asymmetry": 0.0, "isotope": "49Ti", "quadrupole_coupling_size_MHz": 3.63, "highest_NQR_line_MHz": 0.778}, "Ti3": {"Vzz_1e21_V_per_m2": 0.07, "asymmetry": 0.0, "isotope": "49Ti", "quadrupole_coupling_size_MHz": 0.434, "highest_NQR_line_MHz": 0.093}, "Ir": {"Vzz_1e21_V_per_m2": 7.19, "asymmetry": 0.0, "Vzz_axis": "along c", "isotope": "191Ir", "quadrupole_coupling_size_MHz": 142, "highest_NQR_line_MHz": 71.0}, "Pd1": {"Vzz_1e21_V_per_m2": -0.42, "asymmetry": 0.0, "isotope": "105Pd", "quadrupole_coupling_size_MHz": 6.77, "highest_NQR_line_MHz": 2.03}, "Pd2": {"Vzz_1e21_V_per_m2": 0.83, "asymmetry": 0.0, "isotope": "105Pd", "quadrupole_coupling_size_MHz": 13.3, "highest_NQR_line_MHz": 3.98}}}, "ground_state": {"method": "r²SCAN", "program": "our DFT code", "energy_above_hull_meV_per_atom": 27, "magnetic_order": "antiferromagnetic", "kind_of_order_is_decided_in_this_method": false}, "notes_on_the_results": {"notes": ["By Löwdin's projections in our DFT code, Ir's d orbitals hold 7.96 electrons, and dxy + dx²−y² − (dxz + dyz)/2 − dz² is −0.02, with z along the axis of Vzz. These counts move charge from anions to cations, so they compare only between sites with like neighbours, and to about 0.03 electron. A positive imbalance makes Vzz more positive, but uneven p orbitals, which aren't counted, often outweigh it.", "The gradient at Pd1 and Pd2 is what is left of large parts that cancel. In our repeats of gradients over 0.3 × 10²¹ V/m² that passed our other checks, our DFT code's and VASP's sizes differed by over a quarter at 3 of 36 sites of Pd.", "The gradient at Ir is less sure than the known error says.", "At Ti1, Ti2, Ti3, Pd1 and Pd2, a coarser mesh of k-points may change the gradient by up to a quarter, or by 0.04 × 10²¹ V/m² where it is small.", "The remaining notes are on the crystal's structure and ground state.", "The magnetic order is undecided, since the lowest states are too close to rank with confidence."]}, "run_times": {"this_property": ["Our DFT code, r²SCAN single point with electric field gradients (20 atoms, 648 k-points, spin-polarised): 88 s on 16 vCPUs (Intel Xeon).", "Our DFT code, r²SCAN single point with electric field gradients on a coarser k-mesh as a check (20 atoms, 288 k-points, spin-polarised): 2.9 min on 4 vCPUs (Intel Xeon).", "Our DFT code, r²SCAN single point (20 atoms, 288 k-points, spin-polarised): 78 s on 16 vCPUs (Intel Xeon).", "Together these used 56 vCPU-minutes."]}}